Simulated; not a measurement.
{"formula": "Ba2SbO5", "space_group": "Pnma", "property": "relaxed structure and formation energy", "method": {"name": "r²SCAN", "program": "dft", "known_error": "On oxides and halides in our tests, it missed measured formation enthalpies by 0.07 eV per atom and volumes by 1% on average. Its competing phases and elements may have used any of our builds. Put on one zero, their energies agreed within 0.13 meV per atom in nine of ten, but about one magnetic run in fifty ended in another state."}, "notes": ["A learned potential took the relaxation's first steps, and DFT finished it. No distortion of lower symmetry was looked for, except any that an order of spins or orbitals brings, so the crystal may be unstable against one.", "The values with spin–orbit coupling rest on a further run, with no atom moved and the spins started along c. All the others leave it out.", "The hull is built from a list of measured and predicted phases of these elements, in the same method. Most of those were relaxed by a learned potential and then loosely by DFT, which in a few left the potential's cell as it was.", "The states at the Fermi level are averaged over about 0.1 eV.", "A label such as Ba1 counts that element's sites, in the structure's order.", "The formation energy is relative to bcc Ba, rhombohedral Sb and O₂ molecules.", "Our list of phases has no other structure of this formula, so none was compared.", "r²SCAN can give a metal moments that are too large, or that the real one lacks, and can choose the wrong order."], "caution": "Some of these results are doubtful; see the notes after them.", "values": {"formation_energy_eV_per_atom": -2.247, "energy_above_hull_meV_per_atom": 104, "cohesive_energy_eV_per_atom": 4.85, "band_gap_eV": 0.0, "states_at_fermi_level_per_eV_per_atom": 0.47, "unenhanced_sommerfeld_coefficient_mJ_per_K2_per_mol_of_atoms": 1.1, "density_g_per_cm3": 6.26, "volume_Å3_per_atom": 15.8, "magnetic_order": "ferromagnetic", "kind_of_order_is_decided_in_this_method": true, "net_moment_μB_per_formula_unit": 1.0, "formation_energy_with_spin_orbit_eV_per_atom": -2.242, "band_gap_with_spin_orbit_eV": 0.0, "states_at_fermi_level_with_spin_orbit_per_eV_per_atom": 0.47, "dimensions_of_bonding": 3, "is_polar": false, "nearest_neighbours_Å": {"Sb–O": 1.94, "Ba–O": 2.68}, "neighbours": {"Ba1": "10 O at 2.68 to 3.00 Å", "Ba2": "10 O at 2.74 to 3.09 Å [1 more O at 3.47 Å]", "Sb": "6 O at 1.94 to 2.05 Å [SbO₆ octahedron, angles 87 to 93°]", "O1": "2 Sb at 2.05 Å (180° apart) and 4 Ba (2 at 2.95 and 2 at 3.09 Å)", "O2, O3 and O4": "1 Sb at 1.94 to 1.97 Å and 4 Ba at 2.68 to 3.05 Å"}, "shortest_distances_of_other_pairs_Å": {"Ba–Sb": 3.57, "Ba–Ba": 3.83}, "lowest_mixture_of_other_formulas": [{"formula": "Ba5Sb2O9(O2)", "space_group": "C2/c", "share_of_atoms": 0.844, "formation_energy_eV_per_atom": -2.439, "structure_is_by_analogy": true}, {"formula": "BaSb2O6", "space_group": "P-31m", "share_of_atoms": 0.141, "formation_energy_eV_per_atom": -2.075, "structure_is_from": "the Materials Project"}, {"formula": "O2", "space_group": "C2/m", "share_of_atoms": 0.016, "formation_energy_eV_per_atom": -0.028, "structure_is_from": "the Materials Project"}], "energy_above_that_mixture_meV_per_atom": 104}, "structure": {"cell": {"a": 7.533, "b": 5.766, "c": 11.638}, "sites": [["Ba", "4c", 0.015, 0.25, 0.2213], ["Ba", "4c", 0.3399, 0.25, 0.9174], ["Sb", "4c", 0.3322, 0.25, 0.5617], ["O", "4a", 0, 0, 0], ["O", "4c", 0.2165, 0.25, 0.4106], ["O", "4c", 0.4773, 0.25, 0.6997], ["O", "8d", 0.175, 0.0032, 0.62]], "relaxed_in": "r²SCAN", "before_relaxation": {"source": "a calculated one from the Alexandria database", "space_group": "Pnma", "cell": {"a": 7.634, "b": 5.887, "c": 11.747}, "sites": [["Ba", "4c", 0.0152, 0.25, 0.2205], ["Ba", "4c", 0.3392, 0.25, 0.9195], ["Sb", "4c", 0.328, 0.25, 0.5627], ["O", "4a", 0, 0, 0], ["O", "4c", 0.2195, 0.25, 0.4088], ["O", "4c", 0.4804, 0.25, 0.6975], ["O", "8d", 0.174, 0.0023, 0.6183]]}}, "notes_on_the_results": {"notes": ["Through its 10 O, Ba1 shares faces with 7 Ba and 3 Sb, an edge with 1 Ba, and corners with 6 Ba and 3 Sb. Through its 10 O, Ba2 shares faces with 5 Ba and 3 Sb, edges with 3 Ba and 1 Sb, and corners with 8 Ba and 1 Sb. Through its 6 O, Sb shares faces with 6 Ba, an edge with 1 Ba, and corners with 4 Ba and 2 Sb (Sb–O–Sb 180°).", "Its Fermi level lies about 0.5 eV below a gap of about 3.4 eV, with 4 holes between them for every 32 atoms. The crystal's carriers and moments are those of holes in its anions' p bands. A functional without exact exchange spreads such holes too far, and so can a hybrid on the same symmetric structure. A real crystal would probably trap them, on single anions or in bonds between two, and not be a magnetic metal."]}, "run_times": {"relaxation_and_ground_state": ["The learned potential PET-MAD, first guess at the structure, which DFT may not use (32 atoms): 17 s on 4 vCPUs (AMD EPYC).", "r²SCAN single point, 2 runs (32 atoms): 22 s (48 k-points, light settings) and 32 s (16 k-points, spin-polarised) on 4 vCPUs (AMD EPYC).", "r²SCAN single point, 17 runs (spin-polarised): from 14 s (32 atoms, 48 k-points, light settings) to 68 s (32 atoms, 180 k-points) on 16 vCPUs (AMD EPYC), summing to 8.7 min.", "r²SCAN relaxation, 4 runs (32 atoms, 80 k-points, spin-polarised): from 62 s (9 steps) to 74 s (6 steps) on 16 vCPUs (AMD EPYC), summing to 4.5 min.", "r²SCAN single point with band energies, 3 runs (32 atoms, 180 k-points, spin-polarised): from 42 s (bands at 25 k-points) to 68 s (bands at 84 k-points) on 16 vCPUs (AMD EPYC), summing to 2.6 min.", "r²SCAN single point with density of states (32 atoms, 54 k-points, 432-point k-mesh for the density of states, spin-polarised): 67 s on 16 vCPUs (AMD EPYC).", "r²SCAN+SOC single point with density of states (32 atoms, 54 k-points, 432-point k-mesh for the density of states): 3.0 min on 16 vCPUs (AMD EPYC).", "Together these used 5.4 vCPU-hours."]}}